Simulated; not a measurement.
{"formula": "LiGaO2", "space_group": "Pna2_1", "property": "relaxed structure and ground state", "method": {"name": "SCAN", "program": "VASP 6.6.1", "in_general": "The crystal is relaxed with density functional theory in VASP, a plane-wave PAW code, using SCAN, a meta-GGA functional, with spin. DFT starts from a learned potential's guess (PET-MAD or PET-OMat) where that lies near the starting structure, and from the starting structure too where the guess goes far. A few collinear magnetic orders are tried wherever a moment survives, and the relaxation keeps the starting symmetry unless such an order lowers it. All this is at 0 K, for perfectly ordered crystals, without zero-point energy, spin–orbit coupling, a Hubbard U or long-range dispersion forces. VASP gives the energies, forces and stresses, and our own optimiser moves the atoms and the cell, with the stress corrected for the finite cutoff."}, "values": {"volume_Å3_per_atom": 10.69, "density_g_per_cm3": 4.22, "formation_energy_eV_per_atom": -2.203, "band_gap_eV": 3.87, "least_direct_gap_eV": 3.87, "magnetic_order": "none"}, "structure": {"cell": {"a": 5.386, "b": 6.348, "c": 5.001}, "sites": [["Li", "4a", 0.0818, 0.1244, 0], ["Ga", "4a", 0.0829, 0.6259, -0.0042], ["O", "4a", 0.0705, 0.6138, 0.6252], ["O", "4a", 0.0903, 0.137, 0.6061]], "relaxed_in": "SCAN", "starting_structure": "a measured one from the Crystallography Open Database", "before_relaxation": {"space_group": "Pna2_1", "cell": {"a": 5.395, "b": 6.367, "c": 5.005}, "sites": [["Li", "4a", 0.082, 0.128, 0], ["Ga", "4a", 0.0823, 0.6263, 0.01], ["O", "4a", 0.0682, 0.6117, 0.6405], ["O", "4a", 0.0931, 0.1376, 0.6163]]}}, "measured": ["Measured at an unlisted temperature: a = 5.395 Å, b = 6.367 Å and c = 5.005 Å (Inorganic Materials (USSR) 37, 281, 2001; COD 1526802). The relaxed volume is 0.5% smaller. In the measured cell, the relaxed fractional coordinates put every atom within 0.06 Å of its measured place."], "notes_on_the_results": {"notes": ["Relaxed LiGaO₂: space group Pna2_1, 16 atoms in the primitive cell, 10.69 Å³ per atom, 4.22 g/cm³", "Neighbours: Li has 4 O (1 at 1.96, 2 at 1.97 and 1 at 1.98 Å) [LiO₄ tetrahedron, angles 107 to 116°]. Ga has 4 O (3 at 1.85 and 1 at 1.86 Å) [GaO₄ tetrahedron]. O1 has 2 Ga at 1.85 and 1.86 Å and 2 Li at 1.96 and 1.98 Å. O2 has 2 Ga at 1.85 Å and 2 Li at 1.97 Å. The shortest Li–Ga distance is 3.07 Å, Li–Li 3.09 Å and Ga–Ga 3.10 Å.", "Formation energy: −2.203 eV per atom, from bcc Li (space group Im-3m), α-Ga (space group Cmce) and O₂ molecules.", "Magnetism: no moments survive from a start with parallel spins.", "Band gap (SCAN): 3.87 eV, direct, at Γ."]}, "run_times": {"this_calculation": ["VASP, SCAN single point, 2 runs (16 atoms): 12 min (120 k-points) and 43 min (36 k-points, spin-polarised, light settings) on 4 vCPUs.", "The learned potential PET-OMat, finite-difference Hessian to precondition DFT's relaxation (16 atoms): 9 s on 4 vCPUs (AMD EPYC).", "VASP, SCAN relaxation (16 atoms, 36 k-points, 5 steps): 6.9 min on 16 vCPUs (AMD EPYC).", "VASP, SCAN single point with band energies (16 atoms, 54 k-points, bands at 97 k-points): 6.8 min on 16 vCPUs (AMD EPYC).", "Together these used 7.3 vCPU-hours."]}}